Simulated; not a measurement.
{"formula": "BaO", "space_group": "Fm-3m", "property": "the electronic and static permittivities, Born charges and optical vibrations at Γ", "method": {"name": "the dielectric response, starting from the crystal as relaxed in r²SCAN+D3", "program": "our DFT code", "run_in": "r²SCAN+D3", "as_run": ["Our DFT code calculated the response to a field and the vibrations at Γ by perturbation theory in r²SCAN+D3, for the relaxed crystal."], "by_quantity": ["birefringence: r²SCAN+D3, of the electrons alone, at long wavelengths; in size", "refractive index: r²SCAN+D3, of the electrons alone, at long wavelengths"], "in_general": "Perturbation theory gives the electronic permittivity and, except in most magnets, the Born charges. Where it can't take the ground state's functional, another stands in. Harmonic vibrations give the ions' part. Against measurements, r²SCAN's electronic permittivity was typically 5% off (HSE06's 2%), at worst 31% high or 66% low, and the top frequency 3%. Across 120 crystals, r²SCAN's static permittivity was typically 4% off below 20, and 21% above. Our DFT code gives the electrons' response and force constants. A repeat uses VASP. Our own scripts take slopes where runs give only forces or Berry phases, impose symmetry and sum rules, find the modes, and apply Gonze and Lee's formulas."}, "notes": ["Our DFT code calculated the response to a field and the vibrations at Γ by perturbation theory in r²SCAN+D3, for the relaxed crystal."], "structure": {"cell": {"a": 5.524}, "sites": [["Ba", "4a", 0, 0, 0], ["O", "4b", 0.5, 0.5, 0.5]], "relaxed_in": "r²SCAN+D3", "starting_structure": "a measured one from the Crystallography Open Database"}, "values": {"electronic_permittivity": 3.89, "static_permittivity": 54.1, "refractive_index": 1.972, "birefringence": 0, "lowest_optical_vibration_at_Γ_in_cm⁻¹": 110, "highest_vibration_at_Γ_without_the_longitudinal_shift_in_cm⁻¹": 110, "highest_vibration_at_Γ_with_the_longitudinal_shift_in_cm⁻¹": 409}, "notes_on_the_results": {"notes": ["Electronic permittivity ε∞, with the ions held: 3.89. Well below the gap and above the vibrations, the mean gives a refractive index of 1.972.", "Born charges in e, as means over directions: Ba +2.72, O −2.72.", "Static permittivity, with the ions free and the cell held: 54.1. The ions' part comes from the vibration at 110 cm⁻¹, whose kinetic energy is 90% O and 10% Ba.", "Optical vibrations at Γ, without the longitudinal shift, in cm⁻¹: 110* (×3). Those marked * are infrared-active. With the field that a long polar wave brings, the highest frequency in any direction is 409 cm⁻¹."]}, "run_times": {"this_calculation": ["Our DFT code, r²SCAN+D3 DFPT Γ-point phonons, permittivity and Born charges with their ground state (2 atoms, 7×7×7 k-mesh): 6 s on 4 vCPUs (Intel Xeon)."]}}